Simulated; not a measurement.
{"formula": "Sc6Al2C", "space_group": "Fm-3m", "property": "Bader charges", "method": {"name": "r²SCAN, with Bader's analysis of the density", "program": "our DFT code", "known_error": "In our tests on over 100 crystals, our DFT code's and VASP's mean charges of an element differed by 0.01 e in the median, and by about 0.3 e at most, in perchlorates, where our DFT code's match a calculation with all the electrons."}, "notes": ["A Bader charge is not an oxidation state: in a salt it's usually smaller, and in an alloy it also counts how the atoms share the space.", "Our own script averages the atoms' charges, and gives any maximum of the density on a bond between two like atoms of a non-metal or metalloid to those atoms.", "Electrons between the atoms, as in an electride, count as an atom's unless the density has a maximum there."], "values": {"mean_charges_e": {"Sc": 1.31, "Al": -2.34, "C": -2.44}, "mean_basin_volumes_Å3": {"Sc": 13.5, "Al": 37.8, "C": 17.1}, "electrons_outside_the_atoms_per_formula_unit": 0.71}, "structure": {"cell": {"a": 8.955}, "sites": [["Sc", "24e", 0.2462, 0, 0], ["Al", "8c", 0.25, 0.25, 0.25], ["C", "4a", 0, 0, 0]], "relaxed_in": "r²SCAN", "starting_structure": "a calculated one from the Alexandria database"}, "ground_state": {"method": "r²SCAN", "program": "our DFT code", "energy_above_hull_meV_per_atom": 18, "magnetic_order": "none"}, "notes_on_the_results": {"notes": ["The density has maxima away from the nuclei, whose 0.71 electrons per formula unit belong to no atom.", "The basins leave out 3% of the cell, where the density is under 0.001 electrons per bohr³ or belongs to no atom."]}, "run_times": {"this_property": ["Our DFT code, r²SCAN single point with Bader charges (9 atoms, 8×8×8 k-mesh): 10 s on 4 vCPUs (AMD EPYC)."]}}